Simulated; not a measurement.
{"formula": "CsLiCu2I4", "space_group": "I222", "property": "effective masses", "method": {"name": "r²SCAN+rVV10 without spin–orbit coupling or phonons, as the bare bands' conductivity masses, averaged over each edge's carriers at 300 K", "program": "The DFT code and BoltzTraP2 26.3.1", "known_error": "In our tests against HSE06 with spin–orbit coupling, r²SCAN's mean masses were 8% off for the electrons of 12 semiconductors and 13% off for the holes of nine, which were mostly too light."}, "notes": ["A carrier's mass is the harmonic mean over directions.", "The distance to the next band is the least at one k-point, among the states within 0.1 eV of the edge.", "Spin–orbit coupling on its heavy atoms can change the masses markedly.", "Coordinates of k are in the reciprocal axes of the conventional cell.", "The remaining notes are on the crystal's structure and ground state.", "r²SCAN binds monovalent Cu in halides too weakly against divalent Cu and the metal, by 0.3 to 0.5 eV for each Cu atom in our tests against measurement. So it makes the real CuCl, CuBr and CuI unstable, and halides with less Cu too stable.", "r²SCAN+rVV10 puts Cu's and Ag's filled d levels too high, so such a compound's gap is typically 1 to 2 eV too narrow, and can close."], "values": {"electron_mass_mₑ": 0.63, "electron_masses_by_direction_mₑ": {"along a": 0.51, "along b": 0.65, "along c": 0.8}, "electron_density_of_states_mass_mₑ": 0.58, "effective_density_of_conduction_states_at_300_K_per_cm3": 1.1e+19, "conduction_bottom_at": "Γ", "distance_to_the_next_conduction_band_eV": 0.53, "hole_mass_mₑ": 1.8, "hole_masses_by_direction_mₑ": {"along b": 1.3, "along c": 1.7, "along a": 3.7}, "hole_density_of_states_mass_mₑ": 1.8, "effective_density_of_valence_states_at_300_K_per_cm3": 6.2e+19, "valence_top_at": "zone-boundary point k = (0, 0, 1)", "distance_to_the_next_valence_band_eV": 0.55}, "structure": {"cell": {"a": 7.184, "b": 8.926, "c": 9.338}, "sites": [["Cs", "2a", 0, 0, 0], ["Li", "2c", 0, 0, 0.5], ["Cu", "4j", 0, 0.5, 0.1337], ["I", "8k", 0.2381, 0.1705, 0.3329]], "relaxed_in": "r²SCAN+rVV10", "starting_structure": "a calculated one from the Alexandria database"}, "ground_state": {"method": "r²SCAN+rVV10", "program": "dft", "energy_above_hull_meV_per_atom": 73, "magnetic_order": "none"}, "run_times": {"this_property": ["r²SCAN+rVV10 single point with band energies (8 atoms, 32 k-points, bands at 38 k-points): 21 s on 4 vCPUs (Intel Xeon).", "r²SCAN+rVV10 single point with band energies, 4 runs (8 atoms, 32 k-points): from 15 s (bands at 85 k-points) to 28 s (bands at 320 k-points) on 16 vCPUs (Intel Xeon), summing to 87 s.", "BoltzTraP2, band interpolation and Boltzmann transport (8 atoms, 2 bands, 257 irreducible k-points): 4 s on 4 vCPUs (Intel Xeon).", "Together these used 25 vCPU-minutes."]}}